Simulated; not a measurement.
{"material": "TiRh", "structure_type": "space group Pm-3m", "space_group": "Pm-3m (221)", "method": "Plane-wave PAW DFT, on a perfect, fully ordered crystal. r²SCAN, PBEsol and RPBE each relaxed it at 0 K within its space group, and searched its primitive cell for a lower electronic or magnetic state. Each keeps its own lattice. The main method is r²SCAN, whose lattice and moments any further method takes, with no such search. Spin–orbit coupling is left out unless it's named. The linearised Boltzmann equation was solved with harmonic phonons and their couplings from density-functional perturbation theory. It leaves out thermal expansion, anharmonicity, defects, and scattering by other electrons or by spins. A mean resistivity is that of the mean conductivity. A mean free path is the Fermi surface's ρλ over the resistivity, unless it's weighted by the current.", "lab_check": "This method missed its lab check. At room temperature the main method differed from the measured phonon-limited resistivities of 10 compounds by a factor of 1.6 on average (7 too low). Studies of one compound can differ by 70%. It differed from 16 less certain values, most of which include defects' resistance, by a factor of 1.9 on average (15 too low).", "conventional_cell_by_method": {"r²SCAN": {"a_A": 3.0909}, "PBEsol": {"a_A": 3.0711}, "RPBE": {"a_A": 3.1323}}, "primitive_cell_in_r²SCAN": {"vectors_A": [[3.0909, 0.0, 0.0], [0.0, 3.0909, 0.0], [0.0, 0.0, 3.0909]], "fractional_sites": [["Ti", 0.0, 0.0, 0.0], ["Rh", 0.5, 0.5, 0.5]]}, "doubts": ["Some of these results are doubtful; see the notes after them."], "no_result_at_295_K": {"r²SCAN": "Its harmonic phonons have imaginary modes, of up to 11i meV, beside which the resistivity has no converged value. With any such modes left out, the bulk's mean came to 113 µΩ cm at 295 K, which may be far off.", "PBEsol": "Its harmonic phonons have imaginary modes, of up to 12i meV, beside which the resistivity has no converged value. With any such modes left out, the bulk's mean came to 101 µΩ cm at 295 K, which may be far off.", "RPBE": "Its harmonic phonons have imaginary modes, of up to 10i meV, beside which the resistivity has no converged value. With any such modes left out, the bulk's mean came to 111 µΩ cm at 295 K, which may be far off.", "r²SCAN with spin–orbit coupling": "Its harmonic phonons have imaginary modes, of up to 11i meV, beside which the resistivity has no converged value. With any such modes left out, the bulk's mean came to 120 µΩ cm at 295 K, which may be far off."}, "no_result_at_373_K": {"r²SCAN": "Its harmonic phonons have imaginary modes, of up to 11i meV, beside which the resistivity has no converged value. With any such modes left out, the bulk's mean came to 144 µΩ cm at 373 K, which may be far off.", "PBEsol": "Its harmonic phonons have imaginary modes, of up to 12i meV, beside which the resistivity has no converged value. With any such modes left out, the bulk's mean came to 126 µΩ cm at 373 K, which may be far off.", "RPBE": "Its harmonic phonons have imaginary modes, of up to 10i meV, beside which the resistivity has no converged value. With any such modes left out, the bulk's mean came to 137 µΩ cm at 373 K, which may be far off.", "r²SCAN with spin–orbit coupling": "Its harmonic phonons have imaginary modes, of up to 11i meV, beside which the resistivity has no converged value. With any such modes left out, the bulk's mean came to 148 µΩ cm at 373 K, which may be far off."}, "no_result_at_673_K": {"r²SCAN": "Its harmonic phonons have imaginary modes, of up to 11i meV, beside which the resistivity has no converged value. With any such modes left out, the bulk's mean came to 228 µΩ cm at 673 K, which may be far off.", "PBEsol": "Its harmonic phonons have imaginary modes, of up to 11i meV, beside which the resistivity has no converged value. With any such modes left out, the bulk's mean came to 226 µΩ cm at 673 K, which may be far off.", "RPBE": "Its harmonic phonons have imaginary modes, of up to 9.1i meV, beside which the resistivity has no converged value. With any such modes left out, the bulk's mean came to 257 µΩ cm at 673 K, which may be far off.", "r²SCAN with spin–orbit coupling": "Its harmonic phonons have imaginary modes, of up to 10i meV, beside which the resistivity has no converged value. With any such modes left out, the bulk's mean came to 237 µΩ cm at 673 K, which may be far off."}, "notes_on_the_results": {"doubts": ["In r²SCAN, PBEsol, RPBE and r²SCAN with spin–orbit coupling the program warned that its phonons hadn't converged with their meshes.", "Its lattice has imaginary harmonic phonons at 295 K in r²SCAN, PBEsol, RPBE and r²SCAN with spin–orbit coupling, of up to 12i meV. Whether the real crystal keeps this structure wasn't calculated."]}, "run_times": ["r²SCAN relaxation of the crystal, with a search for lower electronic states, in the DFT code (2 atoms): 46 s on 32 vCPUs (Intel Xeon).", "PBEsol relaxation of the crystal, with a search for lower electronic states, in the DFT code (2 atoms): 16 s on 32 vCPUs (Intel Xeon).", "RPBE relaxation of the crystal, with a search for lower electronic states, in the DFT code (2 atoms): 17 s on 32 vCPUs (Intel Xeon).", "r²SCAN phonons and phonon-limited resistivity, in the DFT code, 3 runs (2 atoms): 316 to 468 s each on 32 vCPUs (AMD EPYC, Intel Xeon).", "PBEsol phonons and phonon-limited resistivity, in the DFT code, 2 runs (2 atoms): 157 to 434 s each on 32 vCPUs (AMD EPYC, Intel Xeon).", "RPBE phonons and phonon-limited resistivity, in the DFT code, 2 runs (2 atoms): 216 to 219 s each on 32 vCPUs (Intel Xeon).", "r²SCAN with spin–orbit coupling phonons and phonon-limited resistivity, in the DFT code, 2 runs (2 atoms): 687 to 957 s each on 32 vCPUs (Intel Xeon)."]}